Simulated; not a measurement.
{"material": "amorphous SiO₂/largely crystalline HfO₂ with an oxide layer of 75% Dy and 25% Rb", "family": "dipole layers between amorphous silica and largely crystalline hafnia", "design": {"dopant": "Rb", "codopant": "Dy", "share": 75}, "added_cations_1e14_per_cm2": {"Dy": 5.44, "Rb": 1.81}, "method": "Learned potentials made this structure. NEP89 quenched the two films, and PET-MAD relaxed them, and then, with every mass set to 25 u, melted the middle of the stack at 5000 K, held it at 3200 K for 4.5 ps, cooled it to 1400 K in 9 ps and then to 100 K, and relaxed it. r²SCAN in our DFT code at 500 eV (PAW, Γ point, dipole correction) then relaxed it for up to 12 steps, towards 0.12 eV/Å. Atoms tagged 0 stayed where the potentials put them, and those tagged 2 moved as one body. The undoped stacks' and crystalline oxides' values were calculated beforehand in our DFT code, with the same PAW files. A threshold shift is the vacuum step of a blank, which is the same stack with a layer of HfO₂, less this stack's. The learned potential is poor for open 4f shells, so it melted Y in place of Dy, and only the DFT relaxation tells the two apart. There Dy is trivalent, with its 4f electrons held in the core, so their levels are left out of the gap.", "check_against_measurements": "This method missed its check: for six elements, differences between mean shifts were 0.32 V off, where 0.25 was allowed and predicting no change gives 0.44. That supports a large change's direction, and not its size. The other quantities are unchecked. Measured with Dy alone, in other stacks: about −0.25 V from a 1 nm cap, of which an unknown share reached the interface (Van Elshocht et al., Journal of Vacuum Science and Technology B 27, 209, 2009). No measured shift was compared for Rb.", "limits": "There is no silicon channel, gate metal or fixed charge, and the layer was put at the interface by hand. The potentials have no explicit long-range electrostatics. PET-MAD's energies favour large dipoles more than r²SCAN's do, so it probably exaggerates differences between layers. The slab's free faces can set its gap. The melt's height is fixed by an assumed volume for each oxide, which the added thickness mostly repeats.", "note": "This is one small glass. Its step scatters from glass to glass by 0.6 to 1.2 V, depending on the layer, so only the mean of many is a prediction. A state's shares are as our DFT code divides it among the atoms, and another division would give other shares.", "caution": "Some of these results are doubtful; see the notes after them.", "zero_of_the_shifts": "The blank only adds HfO₂ to HfO₂, which should shift nothing, yet its vacuum step lies 0.26 ± 0.05 V from that of the stack with no layer, for an unknown cause. So the zero of these shifts is unsure by about that much, and those from the blank were mostly more negative than the measured ones.", "threshold_shift_of_all_cells_V": {"mean": -0.789, "standard_error": 0.092, "cells": 127, "mean_from_the_stack_with_no_layer": -0.521}, "r2SCAN": {"vacuum_step_hafnia_less_silica_eV": 0.717, "slab_gap_eV": 3.237, "highest_filled_state_shares": {"O": 0.96, "Si": 0.0, "Hf": 0.04, "Dy": 0.0, "Rb": 0.0}, "lowest_empty_state_shares": {"O": 0.63, "Si": 0.14, "Hf": 0.03, "Dy": 0.16, "Rb": 0.04}, "threshold_shift_V": -2.334, "largest_force_left_eV_per_angstrom": 0.179, "dopants": {"Dy": {"effective_coordination_number": 4.81, "oxygen_bond_angstrom": 2.244, "share_of_its_oxygens_on_Si": 0.32, "share_of_its_oxygens_on_Hf": 0.64}, "Rb": {"effective_coordination_number": 5.33, "oxygen_bond_angstrom": 2.907, "share_of_its_oxygens_on_Si": 0.5, "share_of_its_oxygens_on_Hf": 0.58}}, "Si_O_Si_bridges": 43, "oxygens_on_one_Si": 10, "O_O_bonds": 0}, "structure_from_the_learned_potentials": {"cell_angstrom": [10.5, 10.5, 29.0], "elements": "O O O O Si O Si O O O O O Si O O Si Si Si O Si Si O O O Si O Si O O Si O O O Si O O O O O Si Si O O Si O O O O O Si Si O O O O O O Si Si O Si O O O Si Si O O Si O O Si O O Hf Hf O O O O O O O O O Hf Hf O Hf O Hf Hf Hf Hf O O Hf O Hf O O O O O O O O Hf Hf O Hf Hf Hf O O O Hf O O O O O O Hf O Hf O O O O O O Hf Hf O O O Hf O O O O Hf Hf O O Dy Dy O O Dy O O Dy Dy O O O Rb O Rb Dy", "tags": "101100001101111010111001000011101101111100010001011101000000111001010010112112121122211212111222212212111212222211222221211211111212212111122212111111111111111111", "positions_angstrom": [[7.51, 8.098, 11.493], [8.443, 6.073, 7.657], [4.914, 5.05, 9.995], [5.614, 7.443, 9.732], [9.724, 2.888, 8.138], [2.887, 0.908, 7.843], [4.263, 3.494, 6.811], [10.034, 6.24, 5.647], [1.067, 8.996, 9.777], [2.272, 8.852, 12.124], [4.219, 4.968, 6.144], [9.338, 6.563, 10.14], [3.288, 1.881, 9.105], [6.546, 5.273, 12.129], [4.911, 8.846, 11.771], [7.697, 0.242, 5.668], [0.454, 1.805, 10.601], [8.454, 5.959, 6.024], [6.866, 0.963, 14.784], [3.568, 7.854, 11.98], [7.65, 5.392, 13.351], [3.634, 6.554, 8.006], [2.22, 6.694, 5.841], [3.778, 6.951, 13.257], [1.938, 1.7, 6.756], [7.77, 4.581, 5.434], [6.352, 8.117, 5.928], [4.83, 7.526, 5.783], [7.538, 4.683, 9.718], [5.178, 1.656, 11.443], [6.146, 2.958, 11.117], [3.028, 2.708, 6.055], [8.931, 8.907, 8.917], [8.829, 5.447, 9.086], [8.655, 2.882, 6.951], [9.724, 1.882, 9.501], [6.292, 0.628, 12.066], [10.147, 8.362, 11.882], [1.931, 2.153, 9.997], [0.594, 7.076, 15.806], [7.491, 9.409, 8.311], [9.236, 10.458, 5.224], [0.541, 7.594, 7.742], [0.909, 9.211, 11.353], [6.641, 9.567, 5.196], [3.904, 3.24, 8.403], [10.012, 4.357, 8.773], [6.633, 9.764, 9.658], [6.643, 8.289, 7.51], [4.327, 6.491, 9.496], [6.268, 4.527, 10.724], [8.966, 5.414, 16.69], [7.672, 0.173, 7.302], [0.656, 0.326, 11.456], [0.144, 10.117, 7.509], [0.609, 8.67, 5.341], [5.844, 3.1, 6.64], [0.024, 8.908, 8.59], [0.727, 7.261, 6.142], [7.322, 1.73, 5.116], [8.942, 7.325, 11.537], [7.059, 6.242, 14.554], [3.249, 6.986, 10.62], [1.306, 0.767, 5.584], [0.179, 10.134, 5.879], [6.178, 8.611, 10.712], [0.671, 2.4, 7.557], [8.932, 6.168, 12.652], [3.73, 6.478, 6.408], [7.495, 7.1, 5.382], [4.424, 1.244, 10.052], [7.357, 3.101, 6.022], [1.048, 2.966, 14.455], [3.268, 2.003, 20.063], [7.298, 7.216, 23.456], [2.597, 3.85, 19.465], [2.507, 0.461, 14.476], [8.446, 1.966, 23.884], [9.409, 2.005, 16.418], [8.772, 3.718, 22.071], [3.894, 4.162, 17.939], [3.88, 8.962, 20.317], [3.196, 5.462, 23.881], [0.799, 3.713, 21.878], [0.76, 8.966, 23.836], [2.715, 0.07, 19.72], [10.187, 1.953, 18.357], [8.448, 8.964, 23.884], [7.938, 7.102, 16.264], [6.047, 3.718, 21.871], [8.738, 0.116, 15.966], [7.945, 3.663, 20.07], [2.662, 7.25, 19.972], [7.299, 3.716, 23.457], [3.202, 8.97, 23.88], [6.006, 8.968, 23.825], [4.638, 8.968, 22.351], [1.472, 8.743, 19.416], [9.89, 8.967, 22.362], [3.201, 1.967, 23.88], [1.449, 5.636, 19.498], [3.518, 3.716, 22.063], [8.812, 0.198, 18.174], [9.097, 3.709, 18.451], [6.66, 4.81, 19.136], [3.522, 7.217, 22.071], [9.644, 7.575, 15.24], [4.638, 1.968, 22.35], [7.302, 0.215, 23.457], [0.757, 1.968, 23.839], [9.889, 1.967, 22.363], [2.051, 3.715, 23.461], [7.845, 0.144, 20.054], [6.984, 1.939, 19.787], [8.771, 7.219, 22.066], [6.001, 5.467, 23.828], [2.051, 7.216, 23.462], [6.048, 7.215, 21.869], [0.8, 7.219, 21.877], [8.799, 7.429, 18.227], [3.521, 0.219, 22.064], [4.014, 5.515, 20.233], [1.124, 0.493, 18.452], [2.056, 0.216, 23.462], [6.545, 9.464, 19.348], [5.063, 5.624, 18.467], [0.622, 7.158, 17.459], [9.547, 1.918, 20.284], [1.18, 3.297, 18.226], [0.754, 5.471, 23.829], [9.449, 9.249, 20.273], [8.444, 5.469, 23.88], [4.635, 5.466, 22.353], [0.956, 1.35, 13.566], [6.005, 1.969, 23.824], [5.86, 6.751, 16.913], [1.932, 7.987, 15.445], [9.969, 5.66, 18.517], [9.289, 5.38, 20.335], [8.774, 0.216, 22.071], [0.8, 0.215, 21.882], [6.049, 0.216, 21.871], [10.17, 8.962, 18.444], [9.885, 5.47, 22.356], [4.426, 9.138, 15.566], [3.742, 7.269, 18.212], [7.904, 1.775, 13.128], [2.204, 9.99, 16.378], [0.947, 5.588, 15.285], [7.407, 9.113, 16.338], [4.893, 0.135, 13.948], [4.131, 1.799, 12.645], [0.12, 2.608, 11.94], [3.923, 7.092, 15.412], [9.92, 3.95, 15.447], [9.598, 0.682, 14.028], [3.714, 10.426, 17.983], [10.468, 9.763, 16.453], [1.528, 5.024, 12.532], [8.228, 3.912, 13.78], [5.63, 2.096, 17.502], [5.365, 8.917, 17.77]]}, "structure_after_r2SCAN": {"cell_angstrom": [10.5, 10.5, 29.0], "elements": "O O O O Si O Si O O O O O Si O O Si Si Si O Si Si O O O Si O Si O O Si O O O Si O O O O O Si Si O O Si O O O O O Si Si O O O O O O Si Si O Si O O O Si Si O O Si O O Si O O Hf Hf O O O O O O O O O Hf Hf O Hf O Hf Hf Hf Hf O O Hf O Hf O O O O O O O O Hf Hf O Hf Hf Hf O O O Hf O O O O O O Hf O Hf O O O O O O Hf Hf O O O Hf O O O O Hf Hf O O Dy Dy O O Dy O O Dy Dy O O O Rb O Rb Dy", "tags": "101100001101111010111001000011101101111100010001011101000000111001010010112112121122211212111222212212111212222211222221211211111212212111122212111111111111111111", "positions_angstrom": [[7.529, 8.196, 11.403], [8.443, 6.073, 7.657], [4.851, 5.086, 9.961], [5.624, 7.447, 9.688], [9.724, 2.888, 8.138], [2.887, 0.908, 7.843], [4.263, 3.494, 6.811], [10.034, 6.24, 5.647], [1.032, 9.138, 9.778], [2.308, 9.164, 12.015], [4.219, 4.968, 6.144], [9.337, 6.563, 10.167], [3.25, 1.896, 9.104], [6.451, 5.475, 12.054], [4.911, 8.871, 11.691], [7.697, 0.242, 5.668], [0.396, 1.883, 10.566], [8.454, 5.959, 6.024], [6.267, 1.635, 14.972], [3.516, 8.036, 11.965], [7.427, 5.756, 13.369], [3.634, 6.554, 8.006], [2.22, 6.694, 5.841], [3.478, 7.241, 13.327], [1.938, 1.7, 6.756], [7.77, 4.581, 5.434], [6.352, 8.117, 5.928], [4.83, 7.526, 5.783], [7.508, 4.707, 9.714], [4.932, 1.878, 11.5], [6.071, 3.068, 11.18], [3.028, 2.708, 6.055], [8.926, 8.884, 8.891], [8.823, 5.452, 9.104], [8.655, 2.882, 6.951], [9.667, 1.887, 9.463], [5.851, 0.853, 12.345], [10.186, 8.413, 11.856], [1.871, 2.142, 9.938], [0.031, 7.771, 15.736], [7.491, 9.409, 8.311], [9.236, 10.458, 5.224], [0.541, 7.594, 7.742], [0.864, 9.394, 11.356], [6.641, 9.567, 5.196], [3.904, 3.24, 8.403], [10.012, 4.357, 8.773], [6.607, 9.806, 9.623], [6.643, 8.289, 7.51], [4.294, 6.548, 9.512], [6.214, 4.626, 10.71], [8.498, 6.064, 16.52], [7.672, 0.173, 7.302], [0.444, 0.467, 11.492], [0.144, 10.117, 7.509], [0.609, 8.67, 5.341], [5.844, 3.1, 6.64], [0.024, 8.908, 8.59], [0.727, 7.261, 6.142], [7.322, 1.73, 5.116], [8.938, 7.418, 11.528], [6.72, 6.762, 14.361], [3.231, 7.086, 10.63], [1.306, 0.767, 5.584], [0.179, 10.134, 5.879], [6.155, 8.634, 10.667], [0.671, 2.4, 7.557], [8.831, 6.349, 12.711], [3.73, 6.478, 6.408], [7.495, 7.1, 5.382], [4.363, 1.3, 10.09], [7.357, 3.101, 6.022], [0.566, 3.534, 14.33], [2.562, 2.863, 19.89], [6.522, 7.988, 23.366], [1.893, 4.689, 19.25], [2.001, 1.104, 14.503], [7.67, 2.738, 23.793], [8.94, 2.614, 16.328], [7.996, 4.489, 21.98], [3.154, 5.011, 17.716], [3.182, 9.728, 20.227], [2.42, 6.234, 23.791], [0.022, 4.485, 21.788], [-0.017, 9.737, 23.746], [2.107, 0.895, 19.603], [9.486, 2.658, 18.302], [7.671, 9.736, 23.794], [7.371, 7.669, 16.111], [5.27, 4.49, 21.781], [8.165, 0.735, 15.97], [7.219, 4.379, 19.976], [2.003, 8.063, 19.85], [6.522, 4.488, 23.367], [2.426, 9.742, 23.79], [5.229, 9.739, 23.735], [3.862, 9.74, 22.26], [0.839, 9.58, 19.192], [9.113, 9.738, 22.271], [2.425, 2.738, 23.79], [0.77, 6.41, 19.471], [2.741, 4.488, 21.973], [8.164, 0.917, 18.104], [8.315, 4.367, 18.318], [5.928, 5.468, 18.981], [2.746, 7.989, 21.98], [9.094, 8.217, 15.12], [3.861, 2.74, 22.26], [6.525, 0.987, 23.367], [-0.019, 2.74, 23.748], [9.113, 2.739, 22.272], [1.275, 4.487, 23.37], [7.114, 0.886, 19.989], [6.255, 2.654, 19.666], [7.994, 7.991, 21.975], [5.225, 6.239, 23.738], [1.275, 7.988, 23.371], [5.272, 7.987, 21.779], [0.024, 7.991, 21.787], [8.16, 8.006, 18.13], [2.745, 0.991, 21.974], [3.298, 6.278, 20.078], [0.612, 1.467, 18.318], [1.28, 0.988, 23.372], [5.899, 10.158, 19.24], [4.397, 6.38, 18.344], [0.011, 7.819, 17.388], [8.803, 2.664, 20.2], [0.317, 4.313, 17.98], [-0.023, 6.242, 23.739], [8.741, 9.981, 20.184], [7.667, 6.241, 23.79], [3.859, 6.238, 22.262], [0.426, 1.86, 13.565], [5.229, 2.741, 23.734], [5.241, 7.398, 16.745], [1.282, 8.767, 15.336], [9.369, 6.249, 18.439], [8.578, 6.079, 20.215], [7.998, 0.988, 21.981], [0.024, 0.987, 21.791], [5.273, 0.987, 21.781], [9.436, 9.554, 18.388], [9.109, 6.241, 22.266], [3.781, 9.696, 15.515], [3.105, 8.058, 18.066], [7.335, 2.323, 13.289], [1.609, 10.641, 16.432], [0.66, 6.333, 15.278], [6.856, 9.696, 16.256], [4.333, 0.778, 14.132], [3.794, 2.316, 12.521], [0.102, 2.88, 11.771], [3.121, 7.617, 15.442], [9.73, 4.561, 15.627], [9.039, 1.21, 13.996], [3.178, 11.178, 17.911], [9.879, 10.39, 16.496], [1.353, 5.352, 12.488], [7.901, 4.333, 13.976], [5.006, 2.952, 17.372], [4.794, 9.591, 17.592]]}, "notes_on_the_results": {"known_limit": "Where our DFT code holds a lanthanide's 4f shell in the core, it uses pslibrary's PAW files with an added f projector. That projector was set by agreement with VASP, so a repeat in VASP isn't wholly independent. "}, "run_times": ["melt and quench of 2 cells with the learned potential PET-MAD, 64 runs (162 atoms): 2,013 to 7,165 s each on 4 vCPUs (AMD EPYC, Intel Xeon).", "r²SCAN relaxation in our DFT code, 127 runs (162 atoms): 134 to 1,082 s each on 16 vCPUs (AMD EPYC, Intel Xeon).", "HSE06 single point in our DFT code, 4 runs (162 atoms): 441 to 840 s each on 16 vCPUs (AMD EPYC, Intel Xeon)."]}